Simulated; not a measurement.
{"formula": "CuNb2O6", "space_group": "Pbcn", "property": "relaxed structure and formation energy", "method": {"name": "r²SCAN", "program": "dft", "known_error": "On oxides and halides in our tests, it missed measured formation enthalpies by 0.07 eV per atom and volumes by 1% on average. Its competing phases and elements may have used one too. Put on one zero, their energies agreed within 0.13 meV per atom in nine of ten, but about one magnetic run in fifty ended in another state."}, "notes": ["A learned potential took the relaxation's first steps, and DFT finished it. No distortion of lower symmetry was looked for, except any that an order of spins or orbitals brings, so the crystal may be unstable against one.", "The hull is built from a list of measured and predicted phases of these elements, in the same method. Most of those were relaxed by a learned potential and then loosely by DFT, which in a few left the potential's cell as it was.", "In our tests the cohesive energies of 22 transition metals missed by 0.4 eV per atom on average, and a compound carries its elements' errors in proportion.", "A label such as O1 counts that element's sites, in the structure's order.", "The formation energy is relative to fcc Cu, bcc Nb and O₂ molecules.", "r²SCAN can choose the wrong magnetic order, or give one to a crystal that really has none."], "caution": "Some of these results are doubtful; see the notes after them.", "structure": {"cell": {"a": 14.132, "b": 5.605, "c": 5.138}, "sites": [["Cu", "4c", 0, 0.1693, 0.25], ["Nb", "8d", 0.1594, 0.3152, 0.7106], ["O", "8d", 0.0843, 0.0901, 0.8448], ["O", "8d", 0.0919, 0.399, 0.3917], ["O", "8d", 0.2408, 0.3688, 0.0366]], "relaxed_in": "r²SCAN", "before_relaxation": {"source": "a measured one from the Crystallography Open Database", "space_group": "Pbcn", "cell": {"a": 14.097, "b": 5.613, "c": 5.123}, "sites": [["Cu", "4c", 0, 0.1703, 0.25], ["Nb", "8d", 0.1598, 0.3175, 0.7195], ["O", "8d", 0.0839, 0.0955, 0.8541], ["O", "8d", 0.0922, 0.3976, 0.3994], ["O", "8d", 0.2411, 0.3718, 0.0474]]}}, "values": {"formation_energy_eV_per_atom": -2.412, "energy_above_hull_meV_per_atom": 6, "cohesive_energy_eV_per_atom": 6.17, "band_gap_eV": 1.41, "gap_is_direct": true, "least_direct_gap_eV": 1.41, "density_g_per_cm3": 5.64, "volume_Å3_per_atom": 11.3, "magnetic_order": "antiferromagnetic", "kind_of_order_is_decided_in_this_method": true, "net_moment_μB_per_formula_unit": 0.0, "dimensions_of_bonding": 3, "is_polar": false, "nearest_neighbours_Å": {"Nb–O": 1.79, "Cu–O": 1.94}, "neighbours": {"Cu": "6 O (2 at 1.94, 2 at 1.97 and 2 at 2.44 Å) [CuO₆ octahedron, uneven bonds, angles 77 to 98°]", "Nb": "6 O at 1.79 to 2.29 Å [NbO₆ octahedron, uneven bonds, angles 74 to 103°]", "O1": "1 Nb at 1.79 Å and 2 Cu at 1.94 and 2.44 Å", "O2": "2 Nb at 1.95 and 2.08 Å and 1 Cu at 1.97 Å", "O3": "3 Nb (1 at 1.96, 1 at 2.05 and 1 at 2.29 Å)"}, "shortest_distances_of_other_pairs_Å": {"Cu–Cu": 3.19, "Nb–Nb": 3.3, "Cu–Nb": 3.37}, "lowest_mixture_of_other_formulas": [{"formula": "Nb2O5", "space_group": "C2/c", "share_of_atoms": 0.778, "formation_energy_eV_per_atom": -2.889, "structure_is_from": "the Materials Project"}, {"formula": "CuO", "space_group": "C2/c", "share_of_atoms": 0.222, "formation_energy_eV_per_atom": -0.771, "structure_is_from": "the Materials Project"}], "energy_above_that_mixture_meV_per_atom": 6}, "measured": ["Measured at an unlisted temperature: a = 14.097 Å, b = 5.613 Å and c = 5.123 Å (Norwig et al., Journal of Solid State Chemistry, 1995; COD 1006088). The relaxed volume is 0.4% larger. In the measured cell, the relaxed fractional coordinates put every atom within 0.06 Å of its measured place.", "Measured on CuNb2O6 (phase not stated): band gap 1.9 eV (powder, p-type, solution combustion synthesis, calcined at 600 C).", "Measured on CuNb2O6 (phase not stated): band gap 1.9 eV.", "Measured on CuNb2O6 (phase not stated): density 5.6 g/cm³.", "Measured: volume 11.26 Å³/atom (diffraction)."], "notes_on_the_results": {"notes": ["Through its 6 O, Cu shares edges with 2 Cu, and corners with 8 Nb. Through its 6 O, Nb shares edges with 2 Nb, and corners with 4 Cu and 4 Nb (Nb–O–Nb 126 to 134°).", "Another structure of this formula, a measured one (COD 1006090) in space group P2_1/c, lies 4 meV per atom below the crystal, which counts as a tie, and has nearly the same volume.", "The relaxed crystal is itself among the listed phases, one from the Materials Project, and the Materials Project or the COD lists a sample in its space group.", "The band gap is direct, at the zone-boundary point k = (0, 0, 0.5). The valence bands are as high at a point near k = (0, 0.18, 0.5), to within 0.01 eV. Here k is in the reciprocal axes of the conventional cell.", "Without a U, the gap in r²SCAN of a compound with moments on an open d shell can be several times too narrow."]}, "run_times": {"relaxation_and_ground_state": ["The learned potential PET-MAD, first guess at the structure, which DFT may not use (36 atoms): 12 s on 4 vCPUs (AMD EPYC).", "r²SCAN single point, 5 runs (36 atoms, 24 k-points): from 17 s (light settings) to 50 s (spin-polarised, light settings) on 4 vCPUs (AMD EPYC), summing to 2.8 min.", "r²SCAN single point, 14 runs (spin-polarised): from 13 s (36 atoms, 36 k-points, light settings) to 59 s (36 atoms, 100 k-points) on 16 vCPUs (AMD EPYC), summing to 6.8 min.", "r²SCAN relaxation (36 atoms, 24 k-points, spin-polarised, 7 steps): 26 s on 16 vCPUs (AMD EPYC).", "r²SCAN single point with band energies, 2 runs (36 atoms, 100 k-points, spin-polarised): 50 s (bands at 12 k-points) and 88 s (bands at 40 k-points) on 16 vCPUs (AMD EPYC).", "Together these used 2.8 vCPU-hours."]}}